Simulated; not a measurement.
{"step": "H in the O vacancy + H on a nearby anion → the vacancy + H₂, in a cell of charge +2", "site": "a vacancy of O", "place": "6.7 Å into the amorphous In₃GaZn₂O₈ from interface 2, amorphous In₃GaZn₂O₈ over amorphous Al₂O₃", "stack": "amorphous Al₂O₃ on amorphous In₃GaZn₂O₈", "series": ["the reactions of one O vacancy (at O75, a vacancy of O) in a stack of amorphous Al₂O₃ on amorphous In₃GaZn₂O₈, by the reagent", "the step H in the O vacancy + H on a nearby anion → the vacancy + H₂, in a cell of charge +2, at the O vacancy of amorphous In₃GaZn₂O₈ in a stack of amorphous Al₂O₃ on amorphous In₃GaZn₂O₈, by its depth at interface 1, amorphous In₃GaZn₂O₈ under amorphous Al₂O₃", "H in the O vacancy + H on a nearby anion → the vacancy + H₂, in a cell of charge +2, at the vacancy that O75 leaves in a stack of amorphous Al₂O₃ on amorphous InGa₃Zn₂O₈, and in stacks made from the same glass, by the channel's share of In among In and Ga"], "model": "The clean cell has 270 atoms and is 11.0 × 11.0 Å in the plane. It repeats 15 Å of amorphous In₃GaZn₂O₈ and 12 Å of amorphous Al₂O₃, with no vacuum. The periodic stack has 15 Å of amorphous In₃GaZn₂O₈ and 12 Å of amorphous Al₂O₃, with two abrupt interfaces and no hydrogen. Both glasses were melted and quenched together, with walls to keep their cations from mixing, on the learned potential NEP89, and then annealed on the learned potential PET-MAD, while a restraint kept the layers from polarising along the normal. This one was chosen from 8 that r²SCAN relaxed, by their energies, gaps, built-in fields and odd coordinations. It was quenched as InGaZnO₄, and In then replaced half of the Ga, evenly in depth and on the sites with more neighbours. r²SCAN aged it by keeping whichever of 882 local disturbances lowered it, and relaxed its atoms and its period at a fixed area. The glass rearranged on that replacement, with atoms moving by up to 2.1 Å, so a site may have other neighbours than in the InGaZnO₄ stack. It is one model of many possible local structures.", "method": "Plane-wave PAW DFT in our DFT code, with waves that fade out about a cutoff of 510 eV and end at 561, the one k-point (¼, ¼, ¼) and 0.01 eV of Gaussian smearing. A model of springs sketched routes for this step, with its possible partners and the sides from which they meet. A learned potential followed those, and proposed 4 routes. The meta-GGA r²SCAN took a single point at each one's top, and relaxed the ends of each, with all atoms free in a fixed lattice. It ran a climbing-image nudged elastic band of five inner images on 4 of them, and the one with about the lowest top is given, with a preference for the named bonds and for low ends. The screened hybrid HSE06 then relaxed that route's ends and band again. The values in the double range-separated hybrid HISS are single points on HSE06's structures. A charge's periodic images are removed by this study's own solution of Komsa and Pasquarello's model for layered dielectrics. A band edge is the bulk's in the same functional, lined up by the potential in its layer. Every functional's start, top and end were solved with a search for lower electronic states. This is one step at one site of one model, and another mechanism can be lower. The energies have no vibrations, tunnelling or temperature.", "known_errors": "Against 10 measured activation energies of H₂'s reaction with dangling bonds and of the H's loss, with zero-point terms, HSE06 was 0.35 eV off on average (16% of their size). That missed our marks, but beat predicting no change between like cases. The others' mean misses were: HISS 0.36 eV (17%), r²SCAN 0.39 eV (18%). At the Si and Ge of a channel, its barriers counted from H₂ in the gas were on average 0.33 eV too low (21%), and its energies to free an H atom 0.48 eV too high (18%). Some of the measured barriers count from H₂ dissolved in the oxide, which could move that first error by 0.1 eV (6%) either way. Those are all in Si, SiGe, SiC or SiO₂, and no other material's, passivant's or step's energy was checked. In 162 cases drawn at random, a wider search from another seed found a top over 0.1 eV lower in r²SCAN for 11, by up to 1.05 eV (65% of its barrier). In 124 cases, VASP's r²SCAN barrier on the same structures differed by 0.01 eV on average (0.9%).", "notes": ["In HSE06 the program warned that an end may lie above its minimum, which would make the barrier from it too low.", "The two paths differ in whether In21–O72, In26–O198, In36–O224, Zn58–O256, Ga16–O198, In36–O242, In38–O224, In39–O72 and Zn48–O67 change, so some of the functionals' spread may come from that.", "HSE06's end relaxed to another structure than r²SCAN's, with an atom over 0.7 Å away, so their reaction energies and the barriers from there can't be compared."], "conventions": "The reaction energy is the end's less the start's. Each is this route's own local minimum, with the reactants or the products side by side, and their lowest form can lie well under it. Atoms keep their numbers in the clean stack, but for added ones and the site's own H, which follow those, and z runs across the layers. Each near atom is given in one periodic image, so a bond may cross the cell's edge. An IAO charge is an atom's charge in our DFT code's intrinsic atomic orbitals. This thin cell's gap is wider than the bulk's, so it can hold a carrier on atoms that it would leave in a thick layer.", "bonds_in_HSE06": {"broken": ["In17–H271", "Ga20–O67", "In21–O72", "In26–O198", "In34–O243", "In36–O224", "In36–H271", "Zn52–O265", "Zn58–O256", "O64–H272"], "formed": ["Ga16–O198", "In17–O64", "In34–O256", "In36–O242", "In36–O243", "In38–O224", "In39–O72", "Zn48–O67", "Zn52–O126", "H271–H272"]}, "barrier_eV": {"HSE06": 0.38, "HISS": 0.28, "r²SCAN": 0.88}, "reverse_barrier_eV": {"r²SCAN": 0.68}, "reaction_energy_eV": {"HSE06": -0.14, "HISS": -0.34, "r²SCAN": 0.2}, "agreement_of_the_functionals": "The hybrids' path and the others' join different structures, so their values can't be compared.", "paths": {"HSE06": {"distance_along_it_angstrom": [0.0, 1.14, 1.98, 3.31, 4.33, 5.33, 6.45], "uncorrected_energy_eV": [0.0, -0.05, 0.01, 0.15, 0.46, 0.1, 0.0], "lengths_angstrom": {"Ga16–O198": [3.07, 3.04, 3.04, 3.05, 3.05, 3.04, 2.27], "In17–O64": [3.0, 3.05, 2.88, 2.71, 2.25, 2.14, 2.15], "In17–H271": [1.88, 1.9, 1.92, 1.99, 2.28, 2.4, 2.41], "Ga20–O67": [2.04, 2.04, 2.18, 2.83, 3.01, 3.03, 3.13], "In21–O72": [2.32, 2.37, 2.52, 2.88, 2.96, 2.95, 3.02], "In26–O198": [2.5, 2.53, 2.52, 2.45, 2.45, 2.53, 3.32], "In33–H271": [3.28, 3.18, 3.42, 3.57, 3.55, 3.16, 3.15], "In34–O243": [2.37, 2.39, 2.89, 3.83, 4.17, 4.23, 4.26], "In34–O256": [2.88, 2.85, 2.66, 2.38, 2.33, 2.33, 2.29], "In36–O224": [2.3, 3.39, 3.65, 3.72, 3.65, 3.59, 3.61], "In36–O242": [2.58, 2.36, 2.32, 2.27, 2.22, 2.23, 2.22], "In36–O243": [3.91, 4.1, 3.77, 2.85, 2.53, 2.49, 2.48], "In36–H271": [1.95, 1.9, 1.93, 2.04, 2.38, 2.54, 2.54], "In37–H271": [3.06, 3.26, 2.95, 2.49, 2.09, 2.25, 2.27], "In38–O224": [3.48, 2.44, 2.23, 2.17, 2.19, 2.21, 2.21], "In39–O72": [2.8, 2.71, 2.59, 2.43, 2.46, 2.48, 2.5], "Zn48–O67": [2.72, 2.7, 2.62, 2.54, 2.5, 2.45, 2.27], "Zn52–O126": [3.28, 3.31, 3.32, 3.28, 3.25, 2.81, 2.09], "Zn52–O265": [2.03, 2.02, 2.04, 2.1, 2.11, 2.3, 3.12], "Zn58–O256": [2.13, 2.13, 2.19, 2.34, 2.46, 2.49, 2.48], "O64–H272": [0.96, 0.96, 0.97, 0.98, 1.26, 2.02, 2.02], "H271–H272": [1.9, 2.1, 1.69, 1.44, 0.94, 0.75, 0.75]}}, "r²SCAN": {"distance_along_it_angstrom": [0.0, 0.53, 1.64, 2.3, 2.7, 3.5, 4.41], "uncorrected_energy_eV": [0.0, 0.06, 0.92, 0.61, 0.49, 0.36, 0.29], "lengths_angstrom": {"In17–O64": [3.03, 2.86, 2.41, 2.25, 2.19, 2.15, 2.16], "In17–H271": [1.86, 1.89, 2.18, 2.31, 2.36, 2.4, 2.41], "Ga20–O67": [2.03, 2.06, 2.17, 2.23, 2.32, 2.73, 2.99], "In33–H271": [3.27, 3.31, 3.48, 3.26, 3.17, 3.18, 3.19], "In34–O243": [2.34, 2.47, 3.13, 3.4, 3.62, 4.01, 4.06], "In34–O256": [2.87, 2.79, 2.63, 2.58, 2.53, 2.44, 2.38], "In36–O243": [3.91, 3.85, 3.43, 3.24, 3.0, 2.46, 2.39], "In36–H271": [1.95, 1.98, 2.25, 2.41, 2.51, 2.61, 2.62], "In37–H271": [3.06, 2.98, 2.48, 2.38, 2.34, 2.27, 2.27], "Zn52–O126": [3.31, 3.31, 3.27, 3.21, 3.15, 3.01, 2.12], "Zn52–O265": [2.02, 2.03, 2.05, 2.07, 2.08, 2.14, 2.92], "O64–H272": [0.97, 0.97, 1.35, 1.86, 2.0, 2.06, 2.07], "H271–H272": [1.93, 1.7, 0.91, 0.76, 0.75, 0.75, 0.75]}}}, "hydrogen's_vibrations_in_r²SCAN": {"moving_atoms_with_all_others_held": ["H271", "H272"], "harmonic_modes_per_cm": {"start": [633, 777, 783, 824, 1523, 3582], "top": ["692i", 561, 884, 1254, 1538, 2107], "end": [493, 550, 641, 895, 1012, 4241]}, "zero_point_energy_to_add_eV": {"barrier": {"H": -0.11, "D": -0.078}, "reverse_barrier": {"H": -0.092, "D": -0.065}, "reaction_energy": {"H": -0.018, "D": -0.013}}}, "rates": {"about": "Estimates as (kT/h) exp(−barrier/kT), with any zero-point term above, and with no entropy or tunnelling. They are for atoms that already lie as at that end, so the supply of a reactant isn't in them. A barrier under 0.15 eV has none, nor has a path with no top between its ends, or an end that is held or that lies over a dip. The isotope ratio is from the harmonic partition functions of the modes above. An error of 0.1 eV is a factor of 18 at 125 °C, and of 6 at 400 °C.", "forward at 125 °C": {"log10_per_second": {"HSE06": 9.5, "HISS": 10.8, "r²SCAN": 3.2}, "rate_over_that_with_D_for_every_moving_H": 2.9}, "forward at 400 °C": {"log10_per_second": {"HSE06": 11.1, "HISS": 11.9, "r²SCAN": 7.4}, "rate_over_that_with_D_for_every_moving_H": 2.1}, "reverse at 125 °C": {"log10_per_second": {"r²SCAN": 5.5}, "rate_over_that_with_D_for_every_moving_H": 2.9}, "reverse at 400 °C": {"log10_per_second": {"r²SCAN": 8.7}, "rate_over_that_with_D_for_every_moving_H": 2.2}}, "electrons_in_HSE06": {"gap of amorphous In₃GaZn₂O₈, eV": 2.26, "start": {"iao_charges": {"H271": -0.22, "H272": 0.35, "In17": 1.04, "In36": 1.09, "In37": 1.16, "In33": 1.13, "O64": -0.82}}, "top": {"iao_charges": {"H271": -0.18, "H272": 0.21, "In17": 1.16, "In36": 1.15, "In37": 1.14, "In33": 1.11, "O64": -0.88}, "localised orbitals over the valence edge of amorphous In₃GaZn₂O₈": [{"eV": -0.44, "spin": "both", "filling": 1.0, "largest_shares": {"O64": 0.14, "H271": 0.14, "O242": 0.07, "H272": 0.04}}]}, "end": {"iao_charges": {"H271": 0.06, "H272": 0.03, "In17": 1.15, "In36": 1.15, "In37": 1.18, "In33": 1.11, "O64": -0.95}}}, "ends_in_HSE06": {"start": [{"atom": "H271", "bonds_angstrom": {"In17": 1.878, "In36": 1.955}, "bond_angles_degrees": [140.6]}, {"atom": "H272", "bonds_angstrom": {"O64": 0.961}}, {"atom": "In17", "bonds_angstrom": {"H271": 1.878, "O243": 2.061, "O238": 2.095, "O131": 2.096, "O95": 2.137}}, {"atom": "In36", "bonds_angstrom": {"H271": 1.955, "O245": 2.152, "O206": 2.154, "O224": 2.303, "O261": 2.327, "O70": 2.336}}, {"atom": "In37", "bonds_angstrom": {"O203": 2.068, "O242": 2.093, "O261": 2.124, "O68": 2.145, "O100": 2.209}}, {"atom": "In33", "bonds_angstrom": {"O243": 2.081, "O247": 2.096, "O237": 2.107, "O127": 2.168, "O67": 2.194}}, {"atom": "O64", "bonds_angstrom": {"H272": 0.961, "Zn60": 2.125, "In29": 2.176, "In22": 2.285}, "bond_angles_degrees": [89.5, 94.1, 96.5, 113.8, 123.0, 136.0]}], "end": [{"atom": "H271", "bonds_angstrom": {"H272": 0.751}}, {"atom": "H272", "bonds_angstrom": {"H271": 0.751}}, {"atom": "In17", "bonds_angstrom": {"O243": 2.089, "O95": 2.091, "O131": 2.126, "O238": 2.152, "O64": 2.153}}, {"atom": "In36", "bonds_angstrom": {"O206": 2.11, "O245": 2.11, "O261": 2.219, "O242": 2.222, "O70": 2.318, "O243": 2.484}}, {"atom": "In37", "bonds_angstrom": {"O203": 2.076, "O68": 2.085, "O261": 2.117, "O242": 2.172, "O100": 2.257}}, {"atom": "In33", "bonds_angstrom": {"O237": 2.109, "O247": 2.11, "O243": 2.137, "O67": 2.168, "O127": 2.192}}, {"atom": "O64", "bonds_angstrom": {"Zn60": 2.049, "In17": 2.153, "In29": 2.175, "In22": 2.233}, "bond_angles_degrees": [91.2, 93.2, 103.7, 116.2, 122.4, 126.9]}]}, "near_atoms_in_HSE06_angstrom": {"start": {"H272": [-0.55, 0.02, -0.19], "H271": [0.14, 1.61, 0.59], "O64": [-1.06, -0.79, -0.25], "In17": [-1.13, 2.18, -0.67], "In29": [-0.9, -1.33, 1.85], "O131": [-0.18, 0.97, -2.1], "In37": [2.41, -0.44, 0.51], "In22": [0.05, -1.33, -2.17], "O261": [1.07, -0.54, 2.16], "O203": [1.48, -1.9, -0.62], "In36": [0.49, 1.69, 2.51], "O245": [-1.4, 0.67, 2.63], "O243": [-0.29, 4.06, -0.49], "O100": [2.79, 0.5, -1.45], "O242": [2.69, 1.53, 1.17], "O95": [-2.87, 1.4, 0.28], "Zn60": [-3.16, -0.49, -0.17], "Zn45": [1.54, 1.72, -2.6], "O231": [-1.17, -3.01, -2.1], "O263": [-3.04, -1.72, 1.34], "In21": [1.57, -3.64, 0.63], "O238": [-2.57, 2.66, -2.12], "In33": [1.77, 4.28, -0.4], "O126": [-3.78, -0.51, -1.99], "Zn57": [4.14, 1.73, -0.07], "O68": [4.35, -1.32, 0.71], "In39": [1.85, -0.9, 4.09], "O70": [0.58, 0.69, 4.62], "O247": [2.17, 3.56, -2.32], "O72": [2.79, -3.01, 2.5], "O206": [2.03, 2.79, 3.53], "O265": [3.53, -3.93, -0.41], "O127": [3.89, 3.87, -0.15], "In38": [-0.81, -3.92, 3.63], "O67": [1.23, -4.79, -1.3], "In34": [-0.89, -5.02, -1.74], "O224": [-0.49, 3.77, 2.6], "Zn52": [4.84, -2.43, -0.78], "Ga20": [2.92, -4.1, -2.21], "Ga16": [-4.95, 0.67, -2.83], "O237": [2.12, 5.36, 1.38], "Zn58": [-3.22, 4.32, -2.89], "Zn48": [1.18, 4.82, -3.64], "O256": [-3.37, -4.57, -3.14], "Zn54": [4.13, -5.42, 0.78], "O198": [4.76, 3.12, -4.16], "In26": [3.76, 5.22, -5.06]}, "top, those over 0.1 Å from the start": {"H272": [0.0, 0.0, 0.0], "H271": [0.69, 0.63, 0.14], "O64": [-1.09, -0.58, -0.25], "In17": [-1.23, 1.65, -0.54], "O131": [-0.18, 0.97, -2.23], "In37": [2.36, -0.59, 0.45], "O261": [1.1, -0.71, 2.16], "O203": [1.43, -2.01, -0.76], "In36": [0.75, 1.47, 2.36], "O245": [-1.25, 0.78, 2.51], "O243": [-0.04, 2.99, 0.51], "O242": [2.67, 1.39, 1.25], "O95": [-3.09, 1.25, 0.33], "Zn60": [-3.3, -0.64, -0.13], "O231": [-1.24, -2.9, -2.04], "O263": [-3.06, -1.87, 1.31], "In21": [1.27, -3.84, 0.31], "O238": [-2.52, 2.54, -2.0], "In33": [1.62, 4.03, -0.28], "O126": [-3.91, -0.57, -1.97], "O68": [4.3, -1.42, 0.7], "In39": [1.95, -1.04, 4.05], "O70": [0.68, 0.61, 4.56], "O72": [2.76, -2.92, 2.69], "O206": [1.95, 2.84, 3.44], "O265": [3.34, -4.04, -0.55], "O127": [3.8, 3.8, -0.13], "In38": [-0.81, -4.16, 3.4], "O67": [0.67, -5.27, -1.19], "In34": [-1.25, -4.93, -2.03], "O224": [-0.76, 4.77, 2.67], "Zn52": [4.84, -2.56, -0.73], "Ga20": [3.15, -4.05, -2.37], "O237": [2.03, 5.36, 1.33], "Zn58": [-3.3, 4.03, -2.92], "Zn48": [1.14, 4.83, -3.47], "O256": [-3.26, -4.52, -3.15], "Zn54": [3.97, -5.45, 0.78]}, "end, those over 0.1 Å from the start": {"H272": [0.54, 0.31, 0.0], "H271": [1.01, 0.9, -0.06], "O64": [-1.24, -0.59, -0.33], "In17": [-1.27, 1.56, -0.5], "In29": [-0.92, -1.38, 1.67], "O131": [-0.15, 0.98, -2.21], "In37": [2.49, -0.72, 0.51], "In22": [-0.03, -1.24, -2.09], "O261": [1.09, -0.72, 2.1], "O203": [1.41, -2.0, -0.71], "In36": [0.75, 1.46, 2.4], "O245": [-1.25, 0.76, 2.48], "O243": [-0.02, 2.89, 0.52], "O100": [2.82, 0.4, -1.42], "O242": [2.65, 1.31, 1.26], "O95": [-3.15, 1.23, 0.35], "Zn60": [-3.28, -0.65, -0.15], "Zn45": [1.58, 1.65, -2.65], "O231": [-1.23, -2.93, -2.05], "O263": [-3.08, -1.91, 1.31], "In21": [1.24, -3.92, 0.23], "O238": [-2.54, 2.49, -1.97], "In33": [1.63, 3.98, -0.29], "O126": [-4.25, -0.71, -1.9], "Zn57": [4.08, 1.66, 0.01], "O68": [4.44, -1.47, 0.62], "In39": [1.94, -1.06, 4.0], "O70": [0.67, 0.59, 4.55], "O247": [2.16, 3.45, -2.26], "O72": [2.83, -2.92, 2.6], "O206": [1.96, 2.82, 3.46], "O265": [3.2, -4.19, -0.55], "O127": [3.8, 3.76, -0.13], "In38": [-0.8, -4.18, 3.36], "O67": [0.62, -5.38, -1.27], "In34": [-1.33, -4.97, -2.04], "O224": [-0.75, 4.73, 2.67], "Zn52": [5.33, -1.95, -1.0], "Ga20": [3.26, -4.07, -2.34], "Ga16": [-5.1, 0.81, -2.9], "O237": [1.99, 5.29, 1.33], "Zn58": [-3.3, 3.99, -2.91], "Zn48": [1.09, 4.83, -3.35], "O256": [-3.28, -4.55, -3.16], "Zn54": [3.96, -5.49, 0.76], "O198": [4.99, 2.6, -3.95], "In26": [3.57, 5.38, -5.08]}}, "other_routes_in_r²SCAN": ["Its top lies 0.18 eV under the given one's, and in it O242–H271 also forms and H271–H272 doesn't change as named.", "Its top lies 0.01 eV over the given one's.", "Its top lies 0.00 eV over the given one's."], "run_times": ["r²SCAN relaxation in our DFT code (270 atoms): 64 s on 16 vCPUs (AMD EPYC).", "r²SCAN single point with a search for lower states in our DFT code, 4 runs (270 to 271 atoms): 129 to 603 s each on 16 vCPUs (AMD EPYC, Intel Xeon).", "sketches of the reaction's routes from a model of springs: 5 s on 2 vCPUs (AMD EPYC).", "searches for saddles and their ends with a learned potential, and not DFT (271 atoms): 59 s on one shared H100.", "r²SCAN single point in our DFT code, 4 runs (271 atoms): 69 to 77 s each on 16 vCPUs (AMD EPYC).", "r²SCAN relaxation of a reaction's end in our DFT code, 8 runs (271 atoms): 113 to 219 s each on 16 vCPUs (AMD EPYC).", "r²SCAN elastic band in our DFT code, 4 runs (271 atoms): 1,096 to 1,849 s each on 16 vCPUs (AMD EPYC, Intel Xeon).", "HSE06 relaxation in our DFT code (270 atoms): 32 s on one H200.", "HSE06 single point with a search for lower states in our DFT code (270 atoms): 598 s on 32 vCPUs (AMD EPYC).", "HSE06 relaxation of a reaction's end in our DFT code, 2 runs (271 atoms): 20 to 27 s each on one H200.", "HSE06 elastic band in our DFT code (271 atoms): 145 s on one H200.", "HSE06 single point with a search for lower states in our DFT code, 3 runs (271 atoms): 43 to 46 s each on one H200.", "HISS single point with a search for lower states in our DFT code, 3 runs (271 atoms): 56 to 72 s each on one H200.", "HISS single point with a search for lower states in our DFT code (270 atoms): 909 s on 32 vCPUs (Intel Xeon).", "r²SCAN displacements of hydrogen in our DFT code, 3 runs (271 atoms): 326 to 528 s each on 16 vCPUs (AMD EPYC, Intel Xeon)."]}